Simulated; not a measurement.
{"formula": "K2FeF5", "space_group": "Pnma", "property": "electric field gradients and quadrupole couplings", "method": {"name": "r²SCAN+U (U = 2.5 eV on Fe)", "program": "dft", "known_error": "In our tests on 74 crystals, none a known magnet or with a U, 83 quadrupole couplings lay typically 10% from the measured ones, but small ones can be far off, and in four salts with nearly degenerate d orbitals Fe's Mössbauer splittings were mostly 1.6 to 3 times too large."}, "notes": ["The gradients are for atoms at rest. Vzz is the tensor's principal value of largest size. A coupling is the size of eQVzz/h, for the isotope's tabulated quadrupole moment Q (Stone, IAEA, INDC(NDS)-0833, 2021). A site's number counts its element's sites in the structure's order.", "The gradients are those of the magnetic state, whose order, uneven filling of the orbitals or slight distortion can give a site a gradient or an asymmetry that the structure's symmetry forbids. Where it makes a site's atoms differ, the largest is given. An NQR line leaves out the hyperfine field of that order, which would split it.", "The remaining notes are on the crystal's structure and ground state.", "In our tests on five chlorides and bromides, the gap in r²SCAN with a U was up to 1.5 eV too narrow. We have tested no fluoride, whose gap may be several eV too narrow.", "r²SCAN+U can choose the wrong magnetic order, or give one to a crystal that really has none."], "values": {"sites": {"K1": {"Vzz_1e21_V_per_m2": -1.08, "asymmetry": 0.28, "Vzz_axis": "at 24° to its shortest bond (to F)", "isotope": "39K", "quadrupole_coupling_size_MHz": 1.58, "highest_NQR_line_MHz": 0.799}, "K2": {"Vzz_1e21_V_per_m2": -1.41, "asymmetry": 0.47, "Vzz_axis": "towards a neighbouring F", "isotope": "39K", "quadrupole_coupling_size_MHz": 2.06, "highest_NQR_line_MHz": 1.07}, "Fe": {"Vzz_1e21_V_per_m2": -2.91, "asymmetry": 0.61}, "F1": {"Vzz_1e21_V_per_m2": 9.99, "asymmetry": 0.12}, "F2": {"Vzz_1e21_V_per_m2": 6.06, "asymmetry": 0.13}, "F3": {"Vzz_1e21_V_per_m2": 5.49, "asymmetry": 0.0}, "F4": {"Vzz_1e21_V_per_m2": 6.3, "asymmetry": 0.24}}}, "structure": {"cell": {"a": 7.326, "b": 5.662, "c": 11.519}, "sites": [["K", "4c", 0.0171, 0.25, 0.223], ["K", "4c", 0.3417, 0.25, 0.9152], ["Fe", "4c", 0.3279, 0.25, 0.5632], ["F", "4a", 0, 0, 0], ["F", "4c", 0.2197, 0.25, 0.4098], ["F", "4c", 0.4761, 0.25, 0.6981], ["F", "8d", 0.1743, 0.0031, 0.6151]], "relaxed_in": "r²SCAN+U (U = 2.5 eV on Fe)", "starting_structure": "a measured one from the Crystallography Open Database"}, "ground_state": {"method": "r²SCAN+U", "program": "dft", "energy_above_hull_meV_per_atom": 0, "magnetic_order": "antiferromagnetic"}, "run_times": {"this_property": ["r²SCAN+U single point with electric field gradients (32 atoms, 80 k-points, spin-polarised): 1.9 min on 16 vCPUs (AMD EPYC)."]}}